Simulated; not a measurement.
{"formula": "Y2In3PaTe6", "space_group": "C2/m", "property": "orbital make-up of the electronic states", "method": {"name": "r²SCAN+rVV10, with Löwdin's projections of the states", "program": "our DFT code", "known_error": "In our tests on 61 crystals, our DFT code and VASP agreed within 0.05 eV on a centre and 1 point on a share nine times in ten, but another choice of orbitals often changes a share by 10 to 60% of itself, and typically moves a centre by 0.1 eV, or by 0.3 for an early metal's d and 0.7 for a metal's p."}, "notes": ["Our DFT code projects the states on free atoms' orbitals, made orthogonal by Löwdin's method, and our own script averages over energy, so counts and shares are approximate.", "A shell's centre is the mean energy of the middle 80% of its filled states, over all its element's atoms, and its marks are the means around their 10% and 90% points. Its count includes its share of the bonds, so a formally empty shell has one too.", "In reality the 5f states of Pa are much changed by spin–orbit coupling and by correlation, which are left out, so their figures are only a rough guide.", "Densities of states are of both spins, and are converged to about 5%, except beside narrow peaks and in dips. Those at the Fermi level are averaged over about 0.1 eV, so beside a steep edge they take in its tail.", "The rest of the states lies in shells that aren't named, such as most elements' outer s, or in no orbital, as between the atoms. Most metals' empty p shells aren't projected on, so their neighbours' counts and shares take in part of that weight.", "The d shells of Y and Pa are wide enough to take in part of the neighbours' states, so their weight in the filled states and at the Fermi level can be too high.", "These states are calculated without spin–orbit coupling, which would split In 5p and Te 5p.", "The remaining notes are on the crystal's structure and ground state.", "Few compounds of Pa have been made, so a missing competing phase is likelier than usual.", "A partly filled 5f shell has several states in r²SCAN, and a calculation can end in one that is up to 0.1 eV per atom above the lowest, with another gap and another ranking of the magnetic orders. In our tests, r²SCAN's volumes for metals with moments on uranium, plutonium or americium ran from 6% too small to 15% too large.", "The ground state's moments on protactinium are the spins alone, without the orbital moments that spin–orbit coupling brings. The real moments on protactinium, and their order, may be quite different, and in many such metals they vanish.", "DFT can miss strong correlation in the 5f bands of protactinium, so the real states at the Fermi level may be quite different.", "r²SCAN+rVV10 can give a metal moments that are too large, or that the real one lacks, and can choose the wrong order."], "caution": "The crystal's structure or ground state is in some doubt; see the notes after the results.", "structure": {"cell": {"a": 7.551, "b": 13.168, "c": 8.491, "beta": 107.55}, "sites": [["Y", "4g", 0, 0.165, 0], ["In", "2c", 0, 0, 0.5], ["In", "4h", 0, 0.3344, 0.5], ["Pa", "2b", 0, 0.5, 0], ["Te", "4i", 0.2382, 0, 0.2249], ["Te", "8j", 0.2425, 0.3312, 0.2236]], "relaxed_in": "r²SCAN+rVV10", "starting_structure": "a calculated one from the Alexandria database"}, "values": {"filled_shells": {"Y 4d": {"electrons_per_atom": 1.9, "centre_eV": null, "lower_mark_eV": null, "upper_mark_eV": -1.1}, "In 5s": {"electrons_per_atom": 1.9, "centre_eV": -4.4, "lower_mark_eV": -6.5, "upper_mark_eV": -1.6}, "In 5p": {"electrons_per_atom": 1.1, "centre_eV": null, "lower_mark_eV": null, "upper_mark_eV": -2.8}, "Pa 6d": {"electrons_per_atom": 2.4, "centre_eV": null, "lower_mark_eV": null, "upper_mark_eV": -1.8}, "Pa 5f": {"electrons_per_atom": 2.0, "centre_eV": -0.69, "lower_mark_eV": -3.2, "upper_mark_eV": -0.1}, "Te 5s": {"electrons_per_atom": 1.7, "centre_eV": -11.97, "lower_mark_eV": -12.4, "upper_mark_eV": -10.5}, "Te 5p": {"electrons_per_atom": 4.4, "centre_eV": -3.55, "lower_mark_eV": -5.4, "upper_mark_eV": -2.2}}, "states_at_the_fermi_level_per_eV_per_atom": 0.26, "mean_states_per_eV_per_atom_in_ranges_from_the_fermi_level": {"−1.5 to 0 eV": 0.17, "−0.3 to 0 eV": 0.5, "0 to 0.3 eV": 0.33, "0 to 1.5 eV": 1.04}, "shares_at_the_fermi_level_percent": {"Pa 5f": 49, "Y 4d": 25, "Pa 6d": 11, "Te 5p": 8, "In 5p": 3, "the rest": 4}, "states_at_the_fermi_level_per_eV_per_atom_of_its_element": {"Y 4d": 0.39, "In 5s": 0.005, "In 5p": 0.031, "Pa 6d": 0.34, "Pa 5f": 1.52, "Te 5s": 0.002, "Te 5p": 0.04}}, "ground_state": {"method": "r²SCAN+rVV10", "program": "our DFT code", "energy_above_hull_meV_per_atom": 79, "magnetic_order": "antiferromagnetic", "kind_of_order_is_decided_in_this_method": false}, "notes_on_the_results": {"notes": ["Part of Y 4d lies far down, among the s bands, which pull its lower mark down to −9.7 eV, and can pull its centre too, which comes out at −3.59 eV, so neither is given as a value.", "Part of In 5p lies far down, among the s bands, which pull its lower mark down to −12.0 eV, and can pull its centre too, which comes out at −5.34 eV, so neither is given as a value.", "Part of Pa 6d lies far down, among the s bands, which pull its lower mark down to −11.3 eV, and can pull its centre too, which comes out at −4.35 eV, so neither is given as a value.", "Energies are from the Fermi level, and states are counted down to −12 eV, or −17 for Y 4d, In 5s, In 5p, Pa 6d, Te 5s and Te 5p. A shell may have gaps between its marks, so its centre is a mean and needn't be a level. Weight in a distant band can pull a mark far out, and the centre too.", "Within 1.5 eV of the Fermi level the density of states, per eV and atom and averaged over about 0.1 eV, is highest (1.85) at +1.45 eV. Within 1.5 eV of the Fermi level it is lowest (0.017) at −0.55 eV.", "The remaining notes are on the crystal's structure and ground state.", "The magnetic order is undecided, since the lowest states are too close to rank with confidence.", "Spin–orbit coupling takes the ground state's density of states at the Fermi level from 0.26 to 0.33 per eV per atom."]}, "run_times": {"this_property": ["Our DFT code, r²SCAN+rVV10 single point with density of states (24 atoms, 108 k-points, 400-point k-mesh for the density of states, spin-polarised): 13 min on 16 vCPUs (Intel Xeon)."]}}